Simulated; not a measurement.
{"material": "amorphous Al₆₄Hf₃₆ oxide", "family": "amorphous high-κ oxides", "design": {"base": "Al", "second": "Hf", "second_percent": 36, "third": null, "third_percent": 0, "fourth": null, "fourth_percent": 0, "nitrogen": 0}, "nominal_atomic_percent": {"Al": 23.88, "Hf": 13.43, "O": 62.69}, "method": "One cell of this glass, which learned potentials quenched from the melt and DFT then relaxed. One cell's values scatter about the glass's. Springs kept the hot anions from pairing. So fast a quench leaves more disorder than a real glass has, and the composition may really crystallise or unmix. VASP then calculated the cells in r²SCAN+rVV10 at one k-point, without spin. A learned potential proposes how the ions follow a strain or a field, and directions in which it slides are pinned. That can leave one cell's modulus a fifth too high. The moduli are Voigt's averages, an upper bound. Neighbours are counted within 1.32 times the cation's usual distance to its three nearest anions, and their means are over the cations. The mean bond length averages each kind of bond's median. The formation energy is from the elements' crystals and molecules, with no correction. The electrons' responses are plain r²SCAN's. The spectrum is of independent electrons on a finer mesh, with the empty bands raised by HSE06's shift. Tauc's line is fitted where α is 30,000 to 200,000 per cm, and no gap is given where it ends well below the cells' lowest transitions. The index is at 633 nm, from ε∞ in a finite field, with that spectrum's dispersion.", "check_against_measurements": {"summary": "Against measurements on dense films and bulk glasses of oxides and oxynitrides, this method's mean error, and its root-mean-square error in a change, were: density 1% low and 5% (45 cases); Young's modulus 18% low and 21% (29 cases); index 1% high and 3% (34 cases); dielectric constant κ 3% low and 37% (76 cases); Tauc gap 13% low and 23% (31 cases, and 1 with no value). Over amorphous materials of all sorts, they were 1% high and 2% for 50 bond lengths, and 1% high and 13% for 53 coordination numbers. No formation energy or thermal conductivity was compared.", "properties": {"density": {"bar": "met", "least_change_taken_as_resolved": "12%"}, "Young's modulus": {"bar": "missed, with an error in a change of 21% (23% among films), against a bar of 11% and 64% for predicting no change", "least_change_taken_as_resolved": "26%"}, "refractive index": {"bar": "missed, with an error in a change of 4.1% among films, against a bar of 3.5% and 19% for predicting no change", "least_change_taken_as_resolved": "7%"}, "dielectric constant κ": {"bar": "missed, with an error in a change of 37% (45% among films), against a bar of 15% and 90% for predicting no change", "least_change_taken_as_resolved": "57%"}, "Tauc gap": {"bar": "missed, with an error in a change of 23%, against a bar of 9% and 39% for predicting no change", "least_change_taken_as_resolved": "26%"}, "mean bond length": {"bar": "missed, with an error in a change of 2.7% among films, against a bar of 2% and 22% for predicting no change", "least_change_taken_as_resolved": "4%"}, "mean coordination number": {"bar": "missed, with an error in a change of 13% (15% among films), against a bar of 10% and 69% for predicting no change", "least_change_taken_as_resolved": "17%"}}}, "atoms_in_the_cell": {"Al": 24, "Hf": 14, "O": 64}, "density_g_per_cm3": 5.906, "youngs_modulus_gpa": 154.445, "mean_coordination": 5.263, "mean_bond_length_angstrom": 1.941, "formation_energy_ev_per_atom": -3.413, "static_dielectric_constant": 11.869, "refractive_index": 1.845, "tauc_gap_ev": 5.884, "bulk_modulus_gpa": 130.83, "shear_modulus_gpa": 59.254, "electronic_dielectric_constant": 3.332, "hse06_gap_between_levels_at_gamma_ev": 5.794, "failures": [], "structure_from_the_learned_potential": {"cubic_cell_side_angstrom": 10.554, "positions_angstrom": {"Al": [[10.286, 3.466, 2.023], [5.147, 9.276, 3.045], [7.173, 10.352, 5.244], [0.773, 7.097, 9.36], [4.533, 6.655, 1.438], [10.268, 5.391, 3.979], [7.55, 4.888, 2.942], [1.977, 9.923, 6.7], [9.17, 8.93, 0.049], [7.992, 6.212, 5.889], [4.317, 0.219, 5.094], [2.737, 1.901, 2.288], [6.557, 4.929, 8.318], [2.939, 2.4, 5.536], [3.344, 1.666, 9.332], [0.612, 6.594, 1.381], [5.834, 2.178, 8.489], [4.029, 7.316, 4.632], [4.965, 10.175, 7.877], [5.519, 0.265, 0.136], [7.335, 7.981, 8.618], [8.013, 0.441, 8.088], [7.341, 6.513, 0.265], [0.196, 0.604, 9.07]], "Hf": [[2.868, 9.18, 0.516], [3.969, 5.034, 6.836], [0.962, 8.401, 3.886], [1.096, 3.751, 9.964], [0.752, 5.255, 6.853], [0.142, 0.361, 1.838], [2.649, 4.824, 3.53], [6.188, 2.011, 2.871], [8.137, 2.488, 0.233], [4.837, 3.917, 0.491], [3.84, 7.552, 8.437], [8.314, 7.974, 3.133], [9.749, 8.693, 6.759], [6.485, 2.997, 5.779]], "O": [[4.149, 5.062, 4.798], [1.648, 8.074, 1.791], [1.217, 2.539, 1.486], [10.512, 7.019, 7.822], [6.519, 3.812, 3.929], [2.644, 0.665, 5.695], [5.802, 5.744, 0.641], [3.906, 9.104, 4.421], [5.662, 10.292, 6.179], [8.026, 6.271, 1.835], [7.549, 6.32, 4.195], [8.726, 9.271, 8.743], [2.485, 3.649, 6.666], [9.344, 1.852, 1.893], [3.961, 7.52, 0.049], [1.169, 8.593, 5.874], [2.407, 6.859, 4.027], [4.959, 7.409, 2.967], [8.426, 10.296, 6.479], [9.729, 3.788, 0.33], [6.954, 3.596, 1.56], [3.431, 9.335, 7.43], [4.957, 5.767, 8.548], [3.158, 3.522, 9.9], [0.823, 4.986, 2.329], [10.249, 6.967, 3.029], [2.017, 8.329, 9.367], [7.246, 4.835, 6.637], [0.201, 4.05, 8.257], [6.819, 3.525, 9.471], [9.446, 8.547, 4.705], [7.905, 7.643, 6.888], [0.703, 10.317, 3.586], [7.213, 1.901, 7.31], [4.894, 9.59, 1.31], [1.295, 5.733, 10.406], [2.336, 0.318, 1.62], [3.622, 5.162, 1.742], [4.307, 1.359, 7.858], [9.695, 5.852, 5.64], [3.845, 10.47, 9.8], [9.198, 9.371, 1.845], [2.404, 6.072, 7.744], [9.188, 4.192, 3.267], [6.424, 0.347, 9.033], [4.997, 2.011, 10.179], [1.087, 4.737, 4.874], [0.471, 10.284, 7.582], [4.921, 0.504, 3.419], [10.117, 7.418, 0.102], [7.468, 8.247, 0.014], [2.46, 2.73, 3.841], [4.349, 2.642, 2.004], [7.548, 6.2, 9.098], [4.696, 2.177, 5.286], [4.363, 7.026, 6.344], [0.098, 10.122, 10.493], [5.649, 8.547, 8.432], [6.855, 1.033, 1.15], [6.856, 9.247, 3.818], [1.542, 1.693, 9.29], [7.243, 1.427, 4.537], [9.105, 1.364, 9.226], [5.337, 3.633, 7.449]]}}, "structure_relaxed_by_dft": {"cubic_cell_side_angstrom": 10.545, "positions_angstrom": {"Al": [[10.269, 3.457, 2.028], [5.143, 9.265, 3.048], [7.165, 10.345, 5.24], [0.779, 7.081, 9.346], [4.538, 6.65, 1.429], [10.26, 5.387, 3.98], [7.538, 4.888, 2.94], [1.973, 9.914, 6.694], [9.174, 8.92, 0.05], [7.974, 6.21, 5.882], [4.308, 0.219, 5.09], [2.737, 1.895, 2.295], [6.544, 4.926, 8.311], [2.924, 2.399, 5.534], [3.338, 1.669, 9.329], [0.615, 6.586, 1.383], [5.825, 2.175, 8.478], [4.033, 7.293, 4.632], [4.956, 10.169, 7.875], [5.519, 0.254, 0.135], [7.333, 7.981, 8.606], [8.01, 0.449, 8.074], [7.345, 6.507, 0.261], [0.195, 0.601, 9.063]], "Hf": [[2.858, 9.175, 0.508], [3.96, 5.034, 6.834], [0.963, 8.397, 3.883], [1.09, 3.744, 9.963], [0.746, 5.244, 6.844], [0.145, 0.37, 1.84], [2.653, 4.827, 3.521], [6.187, 2.011, 2.867], [8.13, 2.49, 0.229], [4.843, 3.914, 0.482], [3.836, 7.548, 8.431], [8.31, 7.965, 3.122], [9.747, 8.682, 6.75], [6.472, 2.997, 5.773]], "O": [[4.151, 5.068, 4.793], [1.647, 8.071, 1.794], [1.207, 2.523, 1.493], [10.5, 7.01, 7.813], [6.507, 3.807, 3.918], [2.636, 0.664, 5.689], [5.809, 5.738, 0.635], [3.9, 9.089, 4.423], [5.655, 10.29, 6.175], [8.033, 6.26, 1.826], [7.538, 6.315, 4.188], [8.728, 9.263, 8.734], [2.476, 3.65, 6.665], [9.318, 1.852, 1.892], [3.966, 7.52, 0.046], [1.176, 8.578, 5.874], [2.406, 6.848, 4.02], [4.952, 7.401, 2.962], [8.419, 10.289, 6.471], [9.716, 3.787, 0.335], [6.949, 3.595, 1.555], [3.427, 9.331, 7.423], [4.946, 5.76, 8.549], [3.152, 3.518, 9.894], [0.825, 4.975, 2.319], [10.243, 6.954, 3.027], [2.01, 8.327, 9.357], [7.222, 4.834, 6.628], [0.203, 4.037, 8.253], [6.804, 3.527, 9.469], [9.446, 8.528, 4.7], [7.896, 7.643, 6.879], [0.698, 10.318, 3.59], [7.214, 1.91, 7.308], [4.887, 9.581, 1.314], [1.308, 5.726, 10.395], [2.334, 0.317, 1.618], [3.626, 5.158, 1.732], [4.298, 1.362, 7.849], [9.675, 5.844, 5.637], [3.851, 10.456, 9.782], [9.202, 9.356, 1.845], [2.394, 6.076, 7.735], [9.179, 4.189, 3.265], [6.423, 0.35, 9.02], [4.994, 2.008, 10.172], [1.089, 4.738, 4.868], [0.468, 10.278, 7.573], [4.926, 0.498, 3.42], [10.117, 7.408, 0.099], [7.469, 8.243, 0.012], [2.456, 2.736, 3.839], [4.346, 2.636, 2.003], [7.538, 6.197, 9.084], [4.681, 2.176, 5.275], [4.365, 7.018, 6.349], [0.108, 10.112, 10.488], [5.647, 8.545, 8.424], [6.854, 1.03, 1.141], [6.856, 9.237, 3.822], [1.537, 1.693, 9.298], [7.235, 1.429, 4.539], [9.1, 1.36, 9.224], [5.323, 3.626, 7.446]]}}, "run_times": ["melt and quench on the learned potential PET-MAD-S 1.6, 6 runs (99 to 102 atoms): 6,459 to 9,044 s each on 4 vCPUs (AMD EPYC).", "r²SCAN+rVV10 relaxation in VASP, 6 runs (99 to 102 atoms): 198 to 369 s each on 16 vCPUs (AMD EPYC, Intel Xeon).", "r²SCAN response to a field in VASP, 4 runs (99 to 102 atoms): 593 to 1,551 s each on 16 vCPUs (AMD EPYC, Intel Xeon).", "r²SCAN+rVV10 force constants in VASP, 4 runs (99 to 102 atoms): 431 to 593 s each on 16 vCPUs (AMD EPYC, Intel Xeon).", "r²SCAN+rVV10 elastic constants in VASP, 6 runs (99 to 102 atoms): 603 to 1,334 s each on 16 vCPUs (AMD EPYC, Intel Xeon).", "HSE06 levels in VASP, 4 runs (99 to 102 atoms): 114 to 205 s each on 16 vCPUs (AMD EPYC).", "r²SCAN optical spectrum in VASP, 4 runs (99 to 102 atoms): 380 to 662 s each on 16 vCPUs (AMD EPYC, Intel Xeon)."]}